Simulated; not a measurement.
{"formula": "In4SnTe7", "space_group": "Pmn2_1", "property": "band gap under pressure", "method": {"name": "r²SCAN+rVV10, from cells of slightly less and more volume with the shape and atoms relaxed, at 0 K", "program": "dft", "known_error": "In our tests of r²SCAN on nine mostly stiff crystals without moments, the gap's dE/d ln V was on average 1.0 eV from the measured one and its dE/dP 7 meV per GPa, though a soft crystal's error per GPa can be many times that."}, "notes": ["The slopes leave out spin–orbit coupling, which can change them.", "The remaining notes are on the crystal's structure and ground state.", "Without spin–orbit coupling, a narrow gap in r²SCAN+rVV10 of a compound of Sb, Te, Hg or Tl can be too wide as well as too narrow."], "structure": {"cell": {"a": 17.086, "b": 7.496, "c": 7.067}, "sites": [["In", "4b", 0.1246, 0.1599, 0], ["In", "4b", 0.2474, 0.6754, 0.0017], ["Sn", "2a", 0, 0.44, 0.5352], ["Te", "2a", 0, 0.3849, 0.1099], ["Te", "4b", 0.1124, 0.148, 0.5979], ["Te", "4b", 0.1126, 0.8205, 0.1426], ["Te", "4b", 0.2294, 0.6862, 0.6022]], "relaxed_in": "r²SCAN+rVV10", "starting_structure": "a calculated one from the Alexandria database"}, "values": {"gap_slope_with_pressure_meV_per_GPa": -187, "gap_slope_with_log_volume_eV": 3.38, "least_direct_gap_slope_with_log_volume_eV": 3.38, "hydrostatic_bulk_modulus_GPa": 18.1}, "ground_state": {"method": "r²SCAN+rVV10", "program": "dft", "energy_above_hull_meV_per_atom": 37, "band_gap_eV": 1.11, "band_gap_with_spin_orbit_eV": 1.07, "magnetic_order": "none"}, "notes_on_the_results": {"notes": ["With 2% less and more volume (steps of 0.02 in ln V), and the shape and atoms relaxed, the pressure changes by +0.38 and −0.34 GPa, which is a bulk modulus of 18.1 GPa. Each 1% of volume changes a by 0.31%, b by 0.38% and c by 0.31%.", "The r²SCAN+rVV10 gap changes by −66 meV when squeezed and by +69 meV when stretched, so dE/d ln V is 3.38 eV and dE/dP is −186.9 meV per GPa.", "The gap stays direct, so the least direct gap has nearly the same slope."]}, "run_times": {"this_property": ["r²SCAN+rVV10 relaxation in a fixed cell, 8 runs (24 atoms, 48 k-points): from 58 s (3 steps) to 2.8 min (5 steps) on 16 vCPUs (Intel Xeon), summing to 14 min.", "r²SCAN+rVV10 single point with band energies, 3 runs (24 atoms, 12 k-points, bands at 36 k-points): 73 to 82 s each on 16 vCPUs (Intel Xeon), summing to 3.9 min.", "Together these used 4.8 vCPU-hours."]}}